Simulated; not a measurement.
{"formula": "LaCo", "space_group": "P6_3/mmc", "property": "relaxed structure and formation energy", "method": {"name": "r²SCAN", "program": "dft", "known_error": "On magnetic metals in our tests, it missed measured formation enthalpies by 0.08 eV per atom and volumes by 2% on average. Its competing phases and elements may have used any of our builds. Put on one zero, their energies agreed within 0.13 meV per atom in nine of ten, but about one magnetic run in fifty ended in another state."}, "notes": ["A learned potential took the relaxation's first steps, and DFT finished it. No distortion of lower symmetry was looked for, except any that an order of spins or orbitals brings, so the crystal may be unstable against one.", "The hull is built from a list of measured and predicted phases of these elements, in the same method. Most of those were relaxed by a learned potential and then loosely by DFT, which in a few left the potential's cell as it was.", "In our tests the cohesive energies of 22 transition metals missed by 0.4 eV per atom on average, and a compound carries its elements' errors in proportion.", "The states at the Fermi level are averaged over about 0.1 eV.", "The formation energy is relative to double hcp La and ferromagnetic fcc Co (lower in r²SCAN than its usual form).", "r²SCAN puts the magnetic metals Cr, Fe and Co too low in energy beside many of their compounds, so one that has been made can seem unstable, most of all where that element is among its competing phases. In our tests, the formation energies of CoSb, Co₂P, Zr₂Co, HfCo₂, FeGe, FeSi and Cr₃Si lay about 0.1 to 0.2 eV per atom above measured ones, but those of Pt's alloys with Cr or Fe (CrPt₃, FePt, FePt₃ and Fe₃Pt) lay about as far below.", "A non-collinear magnetic order, of which none was calculated, may be lower.", "r²SCAN can give a metal moments that are too large, or that the real one lacks, and can choose the wrong order."], "caution": "Some of these results are doubtful; see the notes after them.", "structure": {"cell": {"a": 4.834, "c": 4.625}, "sites": [["La", "2c", "1/3", "2/3", 0.25], ["Co", "2a", 0, 0, 0]], "relaxed_in": "r²SCAN", "before_relaxation": {"source": "a calculated one from the Alexandria database", "space_group": "P6_3/mmc", "cell": {"a": 4.757, "c": 4.641}, "sites": [["La", "2c", "1/3", "2/3", 0.25], ["Co", "2a", 0, 0, 0]]}}, "values": {"formation_energy_eV_per_atom": -0.071, "energy_above_hull_meV_per_atom": 0, "cohesive_energy_eV_per_atom": 4.4, "band_gap_eV": 0.0, "states_at_fermi_level_per_eV_per_atom": 0.49, "unenhanced_sommerfeld_coefficient_mJ_per_K2_per_mol_of_atoms": 1.16, "density_g_per_cm3": 7.02, "volume_Å3_per_atom": 23.4, "magnetic_order": "antiferromagnetic", "kind_of_order_is_decided_in_this_method": true, "net_moment_μB_per_formula_unit": 0.0, "dimensions_of_bonding": 3, "is_polar": false, "nearest_neighbours_Å": {"Co–Co": 2.31, "La–Co": 3.02}, "neighbours": {"La": "6 Co at 3.02 Å and 6 La at 3.62 Å", "Co": "2 Co at 2.31 Å (180° apart) and 6 La at 3.02 Å"}, "lowest_mixture_of_other_formulas": [{"formula": "LaCo3", "space_group": "R-3m", "share_of_atoms": 0.545, "formation_energy_eV_per_atom": -0.036, "structure_is_from": "Alexandria"}, {"formula": "La4Co", "space_group": "I4_1/amd", "share_of_atoms": 0.455, "formation_energy_eV_per_atom": -0.05, "structure_is_from": "Alexandria"}], "energy_above_that_mixture_meV_per_atom": -28}, "notes_on_the_results": {"notes": ["Another structure of this formula, one built by analogy with a form of YCo, in space group R-3m, lies 45 meV per atom above the crystal.", "The relaxed crystal is itself among the listed phases, one from our own calculations.", "In its magnetic order, a distortion strains the crystal by up to 0.6%, which is averaged out in the structure that is given."]}, "run_times": {"relaxation_and_ground_state": ["The learned potential PET-OMat, first guess at the structure, which DFT may not use (4 atoms): 13 s on 4 vCPUs (AMD EPYC).", "r²SCAN single point, 9 runs: from 8 s (4 atoms, 8×8×8 k-mesh, light settings) to 36 s (8 atoms, 256 k-points, spin-polarised, light settings) on 4 vCPUs (AMD EPYC), summing to 2.9 min.", "r²SCAN single point (8 atoms, 450 k-points, spin-polarised): 14 s on 16 vCPUs (AMD EPYC).", "r²SCAN relaxation (4 atoms, 8×8×8 k-mesh, spin-polarised, 6 steps): 17 s on 4 vCPUs (AMD EPYC).", "r²SCAN relaxation, 3 runs (spin-polarised): from 9 s (4 atoms, 8×8×8 k-mesh, 4 steps) to 18 s (4 atoms, 2,940 k-points, 4 steps) on 16 vCPUs (AMD EPYC), summing to 40 s.", "r²SCAN single point with band energies (8 atoms, 450 k-points, bands at 215 k-points, spin-polarised): 26 s on 16 vCPUs (AMD EPYC).", "Together these used 35 vCPU-minutes."]}}